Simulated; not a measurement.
{"formula": "ZnBr2", "space_group": "I4_1/acd", "property": "point defect", "of": {"defect": "S on Br's site", "site": ["Br", "16d", 0, 0.25, 0.0042]}, "method": {"name": "r²SCAN+rVV10 supercell at one k-point, searched from several starting structures in PBEsol, corrected for its size, and set against HSE06's band edges", "program": "VASP 6.6.1, with our DFT code for the band edges and the permittivity, and pydefect 0.10.1 for the correction", "known_error": "Twenty-four acceptors' levels were 0.26 eV from measured ones on average, and mostly too deep; formation energies were 0.5 eV off for Schottky and Frenkel pairs, nearly all in halides, and a like calculation of neutral oxygen vacancies was 0.8 eV off."}, "notes": ["Only the nearest neighbours are listed, so longer bonds may be left out.", "The remaining notes are on the crystal's structure and ground state.", "The gap of a halide in r²SCAN+rVV10 is typically 25 to 35% too narrow, by our tests."], "caution": "Some of these results are doubtful; see the notes after them.", "values": {"stable_charges": null, "transition_levels": null, "formation_energy_with_fermi_level_at_valence_band_top_eV": null, "formation_energy_with_fermi_level_in_mid_gap_eV": null}, "structure": {"origin_choice": 2, "cell": {"a": 11.204, "c": 21.837}, "sites": [["Zn", "32g", 0.1159, 0.1244, 0.3128], ["Br", "16d", 0, 0.25, 0.0042], ["Br", "16e", 0.2429, 0, 0.25], ["Br", "32g", 0.0082, -0.0015, 0.8755]], "relaxed_in": "r²SCAN+rVV10", "starting_structure": "a measured one from the Crystallography Open Database"}, "ground_state": {"method": "r²SCAN+rVV10", "program": "our DFT code", "energy_above_hull_meV_per_atom": 0, "magnetic_order": "none"}, "notes_on_the_results": {"notes": ["Charges from +1 to −1 were calculated, in a supercell of 48 atoms whose images lie 11.2 Å apart. There, at one mean-value k-point, away from Γ, VASP relaxed ten defect structures with PBEsol, and then, with r²SCAN+rVV10, the best at each charge that the defect held. A relaxation stops, often at its first step in the second functional, once it is predicted to gain under 4 meV more in the first or 8 meV in the second, and that gain is counted. One that runs out of steps may have up to 50 meV left. The size correction (after Kumagai and Oba) uses a static permittivity of 4.9 to 5.4 by axis. Of three sites it is on the one that is lowest at a charge of −1, by 0.00 and 0.02 eV in PBEsol. Its other charges were started only there, and on another site its levels may differ.", "The band edges are HSE06's, by our DFT code, 4.5 eV apart. Aligned by the mean electrostatic potential, HSE06's valence-band top lies 0.48 eV below r²SCAN+rVV10's, and its conduction-band bottom 0.30 eV above r²SCAN+rVV10's, whose gap is 3.73 eV with the supercell's settings. Unless it is said below, a deep level stays put while those edges move, so its depth changes by that edge's shift.", "The defect's levels aren't settled, since at a charge of +1 the whole cell rearranged. Started from the same rearrangement, the perfect supercell gains nothing that matters in PBEsol, so the rearrangement is the defect's own, and reaches too far for this cell.", "The study goes on without counting those runs of the defect, so none of the numbers below is settled. As the Fermi level rises through the gap, the defect's charge goes from 0 to −1. (0/−1) lies 2.12 eV above the valence-band top and 2.40 eV below the conduction-band bottom. A missing state could only deepen the acceptor level.", "At a charge of −1, it has 2 Zn at 2.18 Å, where Br had 2 Zn at 2.41 Å. At a charge of 0, with one unpaired electron and 83% of the atoms' spin on one S, it has 2 Zn at 2.26 Å, where Br had 2 Zn at 2.41 Å.", "Formation energy, not settled: 1.70 eV with the Fermi level in mid-gap (1.84 eV at the valence-band top and −0.55 eV at the conduction-band bottom), under the conditions of growth that favour the defect most, with chemical potentials, counted from the elements at 0 K, of −1.07 eV for S and −1.08 eV for Br, in equilibrium with Br₂ gas at 1000 K and 1 bar and solid ZnS from the Materials Project. Where the energy is below zero, the defect would form until it had moved the Fermi level.", "At a charge of 0 the defect can capture an electron from the conduction-band bottom, which frees 2.40 eV. Its luminescence isn't settled, since its levels aren't, so these numbers are only for information. The atoms then move, by 2.7 amu^½ Å in mass-weighted distance, and give 0.40 eV to phonons, so the emission peaks at 2.00 eV. Of that relaxation, 0.16 eV is the correction for the cell's size, mostly for the ions' polarisation beyond it. The motion and its forces are only those within the cell. By the forces that set off that motion, the phonons' mean energy is 27 meV, and so the Huang–Rhys factor is 14. That makes the band 0.25 eV wide at half its height in the cold, and 0.35 eV at 300 K. The two states' parabolas cross 2.5 eV up, which is the classical barrier to capture without light. Any error in HSE06's gap passes into these energies.", "At a charge of +1 at least one starting structure didn't settle, or rearranged the whole cell, and is left out.", "These further numbers aren't settled. Another state at a charge of +1 isn't counted, since the whole cell rearranged. If it is counted, then by r²SCAN+rVV10's own states, at +1, 0 and −1, (+1/0) lies 0.47 eV above the valence-band top.", "Another form of this crystal is 1 meV per atom lower, so this one may be unstable to a distortion that this supercell can't hold."]}, "run_times": {"this_property": ["Our DFT code, r²SCAN single point (48 atoms, 2×2×2 k-mesh): 24 s on 4 vCPUs (AMD EPYC).", "Our DFT code, r²SCAN single point (48 atoms, 32 k-points): 14 s on 16 vCPUs (AMD EPYC).", "Our DFT code, r²SCAN single point with band energies, 3 runs (48 atoms): from 7 s (2×2×2 k-mesh, bands at 3 k-points) to 24 s (2×2×2 k-mesh, bands at 20 k-points) on 16 vCPUs (AMD EPYC), summing to 40 s.", "Our DFT code, HSE06 single point (48 atoms, 9 k-points): 2.9 min on 32 vCPUs (Intel Xeon).", "Our DFT code, r²SCAN DFPT Γ-point phonons, permittivity and Born charges with their ground state (48 atoms, 2×2×2 k-mesh, further k-points of its own for the field's response): 82 s on 16 vCPUs (AMD EPYC).", "pydefect, finite-size charge corrections, 13 runs: 2 s each on 4 vCPUs, summing to 26 s.", "Its runs, timed or not, include those on the perfect crystal, and any on an element, but not those behind its hull of competing phases."]}}